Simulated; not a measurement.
{"material": "amorphous Zr₀.₉Ti₀.₁O₂ on Ge₇Sn", "family": "amorphous insulators on silicon, germanium and other cubic channels", "design": {"channel": "Ge7Sn", "host": "Zr", "guest": "Ti", "share": 0.1, "nitrogen": 0}, "what": "one cell of amorphous Zr₀.₉Ti₀.₁O₂", "formula": "Ti3Zr30O66", "method": "Quenched from the melt with the learned potential PET-MAD, which also gave the vibrations, and relaxed with its cell in r²SCAN (our DFT code). The gap with vibrations is from one snapshot, so its difference from the gap at rest is noisy. A gap is at Γ. It passes over one filled level for every 20 anions, and up to as many empty ones that are spread over fewer than ten atoms. The optical permittivity is from r²SCAN in VASP.", "check_against_measurements": {"summary": "This method failed its check, against internal photoemission from one group on 12 channels and photoemission from seven groups on silicon. Between channels, a change in the insulator's conduction edge over the channel's valence edge was 0.68 eV off (root mean square), where 0.5 was allowed and predicting no change gives 0.70. A change of insulator was 0.69 eV off for electrons, against 0.64, and 0.87 for holes, against 0.92. Without silica, both were about twice as far off as predicting no change. Against internal photoemission, the conduction edges of insulators other than silica lay 0.5 eV too low on silicon, on average, and 0.5 eV too high on germanium. Barriers for holes were 0.7 eV too high on average, and Al₂O₃'s and HfO₂'s on silicon 0.9 to 2.3 eV too high. Nine of the alloy channels weren't compared, SiGe among them. The channel's gap, which the barrier for electrons subtracts, is unchecked, as are the density, the permittivity and the bonds.", "properties": {}}, "caveats": ["By our own rule, a cell is partly crystallised if its cations' strongest Bragg peak is over half a perfect crystal's. Glassy ones have 0.15 to 0.4 of it, and some lie between.", "The hybrid's gaps of these glasses can miss those of real films by about 2 eV either way. Silica's is 9.9 eV against a measured 8.9 (Afanas'ev and Stesmans, 2000)."], "quench_ps": 14.4, "partly_crystallised": false, "density_g_cm3": 5.126, "optical_permittivity_zz": 4.632, "gap_ev": {"r2scan": 3.912, "hse06": 5.16, "dielectric_dependent_pbe0": 5.593, "dielectric_dependent_pbe0_with_vibrations": 5.614}, "cations": {"Ti": {"anions_around": 6.0, "median_bond_angstrom": 1.964}, "Zr": {"anions_around": 6.567, "median_bond_angstrom": 2.127}}, "largest_force_left_ev_angstrom": 0.046, "structure_from_learned_potential": {"lattice_angstrom": [[10.852, 0.0, 0.0], [0.0, 10.852, 0.0], [0.0, 0.0, 10.852]], "sites_fractional": [["O", 0.0342, 0.0708, 0.9785], ["Zr", 0.0833, 0.5528, 0.8374], ["O", 0.905, 0.779, 0.4657], ["O", 0.8603, 0.379, 0.8064], ["Zr", 0.7821, 0.5458, 0.8793], ["Zr", 0.7264, 0.4081, 0.5668], ["O", 0.6457, 0.4496, 0.763], ["Zr", 0.0361, 0.8935, 0.3876], ["O", 0.691, 0.8114, 0.5761], ["O", 0.1884, 0.2798, 0.4732], ["Zr", 0.2159, 0.0308, 0.9745], ["O", 0.46, 0.854, 0.8337], ["O", 0.6958, 0.8898, 0.941], ["O", 0.3668, 0.1383, 0.9549], ["O", 0.5167, 0.0934, 0.2016], ["Zr", 0.3694, 0.8275, 0.4729], ["Zr", 0.4375, 0.2508, 0.0994], ["Zr", 0.5505, 0.7103, 0.2428], ["O", 0.6058, 0.535, 0.2813], ["Zr", 0.1798, 0.1583, 0.3404], ["O", 0.048, 0.0391, 0.2585], ["O", 0.3744, 0.7011, 0.3205], ["O", 0.1621, 0.4205, 0.9637], ["Ti", 0.0462, 0.426, 0.1058], ["O", 0.3298, 0.9852, 0.3611], ["O", 0.4618, 0.6414, 0.087], ["O", 0.6563, 0.689, 0.7853], ["O", 0.132, 0.0332, 0.4813], ["O", 0.3682, 0.4061, 0.1892], ["O", 0.1904, 0.9226, 0.8311], ["O", 0.7493, 0.7572, 0.254], ["O", 0.8317, 0.1363, 0.8377], ["Zr", 0.7349, 0.4158, 0.1864], ["O", 0.7177, 0.6449, 0.0313], ["O", 0.2763, 0.9114, 0.1009], ["O", 0.964, 0.2971, 0.0156], ["O", 0.5028, 0.244, 0.4454], ["O", 0.5262, 0.8663, 0.1181], ["O", 0.9454, 0.8024, 0.0088], ["Zr", 0.1879, 0.4418, 0.5644], ["Zr", 0.1802, 0.0445, 0.6632], ["Zr", 0.8828, 0.9384, 0.9139], ["Ti", 0.5717, 0.8655, 0.696], ["O", 0.0002, 0.1295, 0.6733], ["O", 0.6679, 0.0642, 0.4872], ["O", 0.3376, 0.1434, 0.6511], ["Zr", 0.8477, 0.7256, 0.6311], ["O", 0.2936, 0.1415, 0.1827], ["Zr", 0.1843, 0.6252, 0.3327], ["Zr", 0.9967, 0.2472, 0.8286], ["O", 0.7222, 0.2339, 0.6438], ["O", 0.647, 0.0128, 0.7205], ["O", 0.6086, 0.1754, 0.9971], ["O", 0.548, 0.8416, 0.3776], ["O", 0.7379, 0.3418, 0.397], ["O", 0.3528, 0.4217, 0.6893], ["O", 0.9033, 0.4974, 0.2046], ["Zr", 0.8238, 0.0643, 0.6339], ["Zr", 0.6915, 0.2683, 0.8525], ["O", 0.0784, 0.2851, 0.2217], ["O", 0.4752, 0.9491, 0.5857], ["O", 0.7976, 0.2367, 0.2036], ["Ti", 0.385, 0.9784, 0.2067], ["O", 0.41, 0.3775, 0.9538], ["O", 0.0831, 0.5384, 0.4529], ["O", 0.4252, 0.6171, 0.8601], ["O", 0.1869, 0.6223, 0.6909], ["Zr", 0.8957, 0.6875, 0.1412], ["Zr", 0.7361, 0.8846, 0.4007], ["O", 0.179, 0.1741, 0.8217], ["O", 0.0908, 0.392, 0.7257], ["O", 0.5726, 0.3126, 0.2224], ["O", 0.2573, 0.876, 0.626], ["O", 0.1676, 0.5446, 0.1623], ["Zr", 0.527, 0.1322, 0.6051], ["O", 0.0307, 0.7473, 0.2545], ["Zr", 0.9527, 0.1554, 0.1397], ["O", 0.713, 0.4012, 0.0005], ["Zr", 0.5605, 0.7407, 0.9519], ["O", 0.7216, 0.0102, 0.2629], ["O", 0.5601, 0.4841, 0.5291], ["O", 0.8859, 0.0006, 0.4674], ["O", 0.318, 0.4987, 0.4309], ["O", 0.8834, 0.9022, 0.7254], ["Zr", 0.343, 0.2693, 0.8078], ["Zr", 0.6511, 0.0127, 0.0806], ["Zr", 0.2906, 0.7581, 0.7745], ["Zr", 0.4943, 0.5457, 0.6991], ["O", 0.437, 0.7137, 0.6267], ["Zr", 0.6584, 0.1757, 0.333], ["O", 0.1846, 0.7869, 0.4293], ["O", 0.9567, 0.5481, 0.9937], ["O", 0.9221, 0.6433, 0.7858], ["O", 0.8317, 0.0317, 0.068], ["O", 0.8256, 0.5533, 0.5776], ["Zr", 0.4726, 0.4197, 0.3621], ["O", 0.5218, 0.2327, 0.7661], ["Zr", 0.3197, 0.5294, 0.0305], ["O", 0.2082, 0.6612, 0.9277]]}, "structure_after_r2scan": {"lattice_angstrom": [[10.879, 0.29, -0.139], [0.29, 10.802, 0.038], [-0.139, 0.038, 10.86]], "sites_fractional": [["O", 0.0395, 0.0471, 0.9864], ["Zr", 0.0884, 0.5551, 0.8389], ["O", 0.9022, 0.7846, 0.4689], ["O", 0.8477, 0.377, 0.777], ["Zr", 0.7835, 0.544, 0.8743], ["Zr", 0.7327, 0.4064, 0.5818], ["O", 0.6352, 0.451, 0.765], ["Zr", 0.0318, 0.8977, 0.3882], ["O", 0.681, 0.8065, 0.5666], ["O", 0.1683, 0.2785, 0.4786], ["Zr", 0.2215, 0.0247, 0.9766], ["O", 0.4604, 0.8546, 0.8282], ["O", 0.7003, 0.89, 0.9415], ["O", 0.3599, 0.1449, 0.9661], ["O", 0.5268, 0.096, 0.2062], ["Zr", 0.3704, 0.8263, 0.4732], ["Zr", 0.4401, 0.254, 0.1056], ["Zr", 0.5497, 0.7124, 0.2392], ["O", 0.6156, 0.5361, 0.2798], ["Zr", 0.1785, 0.1566, 0.3452], ["O", 0.0499, 0.0418, 0.2594], ["O", 0.3928, 0.6775, 0.3368], ["O", 0.1776, 0.4197, 0.9636], ["Ti", 0.0559, 0.4226, 0.1002], ["O", 0.3219, 0.9996, 0.3744], ["O", 0.4623, 0.6497, 0.0844], ["O", 0.6698, 0.6948, 0.7886], ["O", 0.1232, 0.0334, 0.4839], ["O", 0.3748, 0.4199, 0.1868], ["O", 0.1983, 0.92, 0.8317], ["O", 0.7447, 0.7565, 0.2576], ["O", 0.8304, 0.1351, 0.8382], ["Zr", 0.7359, 0.4207, 0.1733], ["O", 0.7177, 0.6321, 0.0358], ["O", 0.2947, 0.9236, 0.1177], ["O", 0.9788, 0.2896, 0.002], ["O", 0.5025, 0.252, 0.4436], ["O", 0.5392, 0.8646, 0.1091], ["O", 0.9387, 0.7866, 0.008], ["Zr", 0.1794, 0.4399, 0.5625], ["Zr", 0.1794, 0.0458, 0.6622], ["Zr", 0.885, 0.9331, 0.9163], ["Ti", 0.5724, 0.8661, 0.6954], ["O", 0.9934, 0.1272, 0.6706], ["O", 0.6599, 0.0605, 0.4869], ["O", 0.3295, 0.1471, 0.6545], ["Zr", 0.8438, 0.7223, 0.6293], ["O", 0.306, 0.157, 0.2025], ["Zr", 0.1905, 0.6211, 0.3322], ["Zr", 0.9898, 0.2486, 0.8165], ["O", 0.7033, 0.2271, 0.6492], ["O", 0.6433, 0.01, 0.7201], ["O", 0.6053, 0.1763, 0.9997], ["O", 0.527, 0.8674, 0.3522], ["O", 0.752, 0.3256, 0.4205], ["O", 0.3417, 0.4173, 0.6885], ["O", 0.9032, 0.4944, 0.1992], ["Zr", 0.8182, 0.0621, 0.6353], ["Zr", 0.6801, 0.2638, 0.8505], ["O", 0.08, 0.2849, 0.2144], ["O", 0.4705, 0.9503, 0.5841], ["O", 0.8058, 0.2435, 0.2047], ["Ti", 0.399, 0.99, 0.2294], ["O", 0.4172, 0.3785, 0.954], ["O", 0.0815, 0.5509, 0.4489], ["O", 0.4301, 0.6185, 0.8564], ["O", 0.1834, 0.6247, 0.6916], ["Zr", 0.8921, 0.6836, 0.1489], ["Zr", 0.7328, 0.8878, 0.4005], ["O", 0.1723, 0.1689, 0.8258], ["O", 0.0904, 0.3929, 0.7289], ["O", 0.5808, 0.3182, 0.2259], ["O", 0.2542, 0.8748, 0.6221], ["O", 0.1618, 0.5469, 0.16], ["Zr", 0.5185, 0.1366, 0.6018], ["O", 0.0226, 0.7521, 0.2577], ["Zr", 0.9556, 0.1544, 0.1316], ["O", 0.7225, 0.3943, 0.9898], ["Zr", 0.5657, 0.7451, 0.9511], ["O", 0.7347, 0.0134, 0.2633], ["O", 0.5627, 0.4845, 0.5299], ["O", 0.8794, 0.0053, 0.4672], ["O", 0.3105, 0.4852, 0.4334], ["O", 0.88, 0.8985, 0.7261], ["Zr", 0.3306, 0.2693, 0.8157], ["Zr", 0.6554, 0.0115, 0.0824], ["Zr", 0.2909, 0.7556, 0.7717], ["Zr", 0.4784, 0.5338, 0.6933], ["O", 0.4326, 0.7085, 0.6235], ["Zr", 0.6723, 0.182, 0.3385], ["O", 0.1933, 0.7902, 0.415], ["O", 0.958, 0.535, 0.9856], ["O", 0.922, 0.6359, 0.7823], ["O", 0.8334, 0.0341, 0.0655], ["O", 0.823, 0.5543, 0.5709], ["Zr", 0.4777, 0.4315, 0.3618], ["O", 0.5097, 0.2311, 0.7686], ["Zr", 0.3279, 0.5338, 0.028], ["O", 0.2099, 0.6648, 0.9273]]}, "run_times": ["r²SCAN and HSE06 on the channel's crystal in our DFT code (8 atoms): 55 s on 16 vCPUs (Intel Xeon).", "melt, quench and vibrations of the glass with PET-MAD, 6 runs (99 atoms): 1,673 to 2,534 s each on 4 vCPUs (AMD EPYC, Intel Xeon).", "r²SCAN relaxation of the glass in our DFT code, 6 runs (99 atoms): 88 to 442 s each on 16 vCPUs (AMD EPYC, Intel Xeon).", "levels of the glass in our DFT code, once with HSE06 and twice with dielectric-dependent PBE0, 6 runs (99 atoms): 208 to 513 s each on 16 vCPUs (AMD EPYC, Intel Xeon).", "melt and quench of the insulator on the channel with PET-MAD, 10 runs (230 atoms): 555 to 1,229 s each on 16 vCPUs (AMD EPYC, Intel Xeon).", "r²SCAN relaxation of the stack in our DFT code, 10 runs (230 atoms): 255 to 760 s each on 16 vCPUs (AMD EPYC, Intel Xeon)."]}